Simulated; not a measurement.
{"step": "RuH(PF3)4* → RuH(PF3)3* + PF3*", "face": "CsCl-type RuSi(110)", "about": "Part of a network of reactions for the thermal atomic layer deposition of RuSi on itself. The slab was cut from the crystal at rev-vdW-DF2's lattice (a = 2.931 Å), and is 6.3 Å thick, with its lowest 50% of atoms held and Ru and Si outermost. In rev-vdW-DF2 it had the lowest surface energy of 8 endings of 5 low-index faces that aren't polar, each in its smallest cell, at chemical potentials midway between those of the film's equilibria with its two neighbouring solids. In rev-vdW-DF2's tests of this slab with Cl, CO and an adatom, a finer k-mesh than the energies' moved an energy of adsorption by up to 0.03 eV (1.5%), a wider cell (where the site was the same) by 0.02 eV (1.1%), and more held layers by 0.04 eV (2.2%), where the percentages are of those energies' mean size. The film is taken to be this form of the crystal, though it may grow in another, or be amorphous.", "method": "Plane-wave PAW DFT in our DFT code. rev-vdW-DF2 made the structures and vibrations, from starts that learned potentials proposed, and r²SCAN+rVV10, optB88-vdW and RPBE are single points on those structures. optB88-vdW is close kin to rev-vdW-DF2, so their agreement shows little, and RPBE has no dispersion, so it binds large fragments too weakly. A star marks what is adsorbed. Each fragment is alone in its cell on a clean face, where a film that grows is crowded and rough. Energies are electronic, with no zero-point energy unless they say so. The slab is Ru56Si56, with its lowest 56 atoms held, in a cell of 1.70 nm² by 25 Å, with a dipole correction. Its k-mesh is 2×2 shifted for structures and 3×3 for energies, which are extrapolated from a Gaussian smearing of 0.2 eV. Each energy had a search for lower electronic states. rev-vdW-DF2's also tested for a magnet, and the other methods have spin only where it found one. Wavenumbers are with the slab held still, so by the reduced mass the stretch of a bond to one of its atoms is too low, by up to about half where that atom is much the lighter. Reactants and products are each at their lowest found, and apart, from runs that aren't among those timed here. Atoms count as bonded within 1.22 times the sum of their covalent radii plus 0.1 Å, and hollows of different stacking aren't told apart.", "search": "The learned potential PET-MAD began 18 scans and 40 guesses with the bonds half made, and refined the lowest, which it also tried at 24 other places. Another learned potential climbed from 32 copies of the lowest tops. DFT tried 3 of the lowest paths, and a lower one may exist. Moves between sites and conformers are taken to be faster than the step. One calculator jumped between all these structures, which is the likely cause of any warning on its trajectory's energy.", "known_errors": ["Against 15 barriers of small molecules on Ru, Rh, Ir and NiAl, derived from measurements (three are those of functionals that match molecular beams, one of them RPBE), the mean absolute error was 0.41 eV (46% of the mean size) in rev-vdW-DF2, 0.50 (55%) in r²SCAN+rVV10, 0.35 (39%) in optB88-vdW and 0.16 (18%) in RPBE. On average rev-vdW-DF2 put the 7 from the gas 0.56 eV (77%) too low, the 5 splittings on the surface 0.29 eV (31%) too low and the 3 recombinations 0.28 eV (22%) too high. In rev-vdW-DF2, 29 differences between them of over 0.2 eV (0.87 on average) were 58% off, and 86% had the right sign. So rev-vdW-DF2 missed our pass mark (0.2 eV and 25%, with differences under 50% off and 85% right in sign). RPBE met it. Trends between faces are barely tested. No measured case had a halogen, a precursor or a large ligand, or was on Mo or a silicide.", "In all 26 whole reactions that were checked against tabulated enthalpies (of metal halides, carbonyls and RuO₄), all four methods put the way from the gaseous precursor to the film too far uphill, by a mean 1.6 to 1.9 eV a molecule (47% to 57% of the mean size). Their spread doesn't show this error, and how it's shared among the steps is unknown.", "A random 162 steps were searched again on PET-MAD alone, about three times as hard and from another seed. In rev-vdW-DF2 its top was over 0.1 eV lower (about 14% of a typical barrier) in 24, and that much higher in 11. Only 10 of the lower ones were converged saddles that lead to the products, and those were at most 0.5 eV lower.", "As a test of the program alone, VASP made r²SCAN+rVV10 single points on the same structures for 1099 steps of smaller fragments without spin. Its barriers differed from our DFT code's by a mean 0.004 eV (0.6% of their mean size), and by at most 0.03."], "outcome": "In DFT a rough band between a minimum of the reactants and one of the products showed no saddle above both, so the top is the highest minimum on it.", "top_above_the_reactants_eV": {"rev-vdW-DF2": 0.21, "r²SCAN+rVV10": 0.27, "optB88-vdW": 0.22, "RPBE": 0.28, "range": "0.07 eV, 29% of their mean size (0.06 eV without RPBE)"}, "reaction_energy_eV": {"rev-vdW-DF2": -2.3, "r²SCAN+rVV10": -2.46, "optB88-vdW": -2.19, "RPBE": -2.27, "range": "0.27 eV, 12% of their mean size (0.27 eV without RPBE)", "signs": "agree"}, "rates": {"about": "By transition-state theory, at kT/h over the highest in free energy of the top and the two sides, with no tunnelling, diffusion or count of equivalent paths. Where two fragments meet, a constant is per site, and is to be multiplied by both coverages. The adsorbate's atoms vibrate harmonically on a rigid slab, with imaginary modes and those under 50 cm⁻¹ raised to that, which understates the entropy of what is loosely bound.", "°C": [200, 300, 400], "forward": {"rev-vdW-DF2_zero_point_change_to_the_top_eV": -0.05, "rev-vdW-DF2_prefactor_over_the_top_at_300_°C_per_s": "2.2e+13", "log10_rate_constant_per_s": {"rev-vdW-DF2": [11.5, 11.9, 12.2], "r²SCAN+rVV10": [10.9, 11.4, 11.8], "optB88-vdW": [11.5, 11.9, 12.2], "RPBE": [10.8, 11.3, 11.7], "range": [0.7, 0.6, 0.5], "range_without_RPBE": [0.6, 0.5, 0.4]}}, "backward": {"rev-vdW-DF2_zero_point_change_to_the_top_eV": -0.05, "rev-vdW-DF2_prefactor_over_the_top_at_300_°C_per_s": "6.8e+12", "log10_rate_constant_per_s": {"rev-vdW-DF2": [-13.5, -8.9, -5.5], "r²SCAN+rVV10": [-15.9, -10.8, -7.2], "optB88-vdW": [-12.4, -7.9, -4.8], "RPBE": [-14.0, -9.2, -5.8], "range": [3.5, 2.9, 2.4], "range_without_RPBE": [3.5, 2.9, 2.4]}}}, "in_rev-vdW-DF2": {"apart": {"RuH(PF3)4*": "H to 1 Ru", "RuH(PF3)3*": "Ru to 2 Ru and 2 Si; H to 1 Ru", "PF3*": "P to 1 Ru"}, "along_the_path": {"before": {"eV_against_the_top_on_the_structures_mesh": 0.0, "parting_Ru1–P3_Å": 2.29, "bonded": "Ru to 2 Ru and 1 Si"}, "top": {"eV_against_the_top_on_the_structures_mesh": 0.0, "parting_Ru1–P3_Å": 2.29, "bonded": "Ru to 2 Ru and 1 Si"}, "after": {"eV_against_the_top_on_the_structures_mesh": -1.71, "parting_Ru1–P3_Å": 4.39, "bonded": "Ru to 2 Ru and 2 Si; P to 1 Ru; H to 1 Ru"}}, "at_the_top": {"bonds_to_the_slab_Å": {"Ru1–Si(s)": [2.69], "Ru1–Ru(s)": [3.12, 3.13]}, "own_bonds_Å": {"Ru1–P3": 2.29, "F2–P3": 1.59, "P3–F4": 1.57, "P3–F5": 1.57, "Ru1–P7": 2.29, "F6–P7": 1.57, "P7–F8": 1.59, "P7–F9": 1.57, "Ru1–P11": 2.27, "F10–P11": 1.58, "P11–F12": 1.57, "P11–F13": 1.58, "Ru1–P15": 2.25, "F14–P15": 1.57, "P15–F16": 1.57, "P15–F17": 1.58, "Ru1–H18": 1.84}, "bader_charge_e": -0.26, "bader_charges_e": {"Ru1": 0.01, "F2": -0.79, "P3": 2.35, "F4": -0.81, "F5": -0.81, "F6": -0.81, "P7": 2.35, "F8": -0.79, "F9": -0.81, "F10": -0.79, "P11": 2.4, "F12": -0.78, "F13": -0.79, "F14": -0.8, "P15": 2.39, "F16": -0.8, "F17": -0.78}, "work_function_eV": {"clean": 5.13, "with_it": 5.01}, "d_band_centre_of_the_bonded_atoms_when_clean_eV": -1.32, "largest_move_of_a_slab_atom_Å": 0.42, "wavenumbers_cm-1": "16i 28 29 36 39 44 47 63 66 80 80 105 110 114 119 159 175 182 188 191 195 200 208 216 266 276 299 325 330 343 345 354 370 384 386 399 472 479 480 499 710 782 783 798 806 807 824 829 847 850 853 862 865 1005", "structure_Å": "Ru1 0.00 0.00 2.65; F2 2.01 1.39 4.65; P3 1.83 1.30 3.07; F4 3.31 0.86 2.78; F5 1.94 2.85 2.82; F6 -1.93 -2.82 2.79; P7 -1.85 -1.28 3.07; F8 -2.00 -1.40 4.64; F9 -3.34 -0.87 2.81; F10 -0.71 3.08 3.76; P11 -1.09 1.55 3.90; F12 -1.02 1.46 5.47; F13 -2.65 1.70 3.76; F14 0.75 -3.14 3.50; P15 1.14 -1.63 3.70; F16 2.70 -1.76 3.52; F17 1.12 -1.63 5.28; H18 -0.70 1.01 1.28; Si(s) 0.86 -1.22 0.42; Ru(s) 0.78 1.33 -0.06; Ru(s) -1.53 -0.31 -0.06"}}, "notes": ["Whatever has over nine atoms other than H is in a wider cell than the rest. Each energy is taken against its own cell's clean slab.", "Another path has a saddle in rev-vdW-DF2, at +0.07 eV from this top."], "run_times": ["a search for a fragment's poses with the learned potential PET-MAD (130 atoms): 2,063 s on 16 vCPUs (Intel Xeon).", "a search for a step's saddles with the learned potential PET-MAD (130 atoms): 1,557 s on 16 vCPUs (AMD EPYC).", "rev-vdW-DF2 search for a saddle and its ends in our DFT code, with the learned potential PET-MAD choosing the steps, 2 runs (130 atoms): 1,114 to 4,424 s each on 16 vCPUs (AMD EPYC, Intel Xeon).", "rev-vdW-DF2 relaxation of a slab in our DFT code (112 atoms): 51 s on 16 vCPUs (AMD EPYC).", "rev-vdW-DF2 single point on a slab in our DFT code, with a search for lower electronic states, 3 runs (112 to 130 atoms): 32 to 525 s each on 16 vCPUs (AMD EPYC).", "r²SCAN+rVV10 single point on a slab in our DFT code, with a search for lower electronic states, 2 runs (112 to 130 atoms): 232 to 254 s each on 16 vCPUs (AMD EPYC).", "optB88-vdW single point on a slab in our DFT code, with a search for lower electronic states, 2 runs (112 to 130 atoms): 64 to 112 s each on 16 vCPUs (AMD EPYC).", "RPBE single point on a slab in our DFT code, with a search for lower electronic states, 2 runs (112 to 130 atoms): 51 to 188 s each on 16 vCPUs (AMD EPYC, Intel Xeon).", "searches for saddles and their ends with a learned potential, and not DFT (130 atoms): 28 s on one shared H100.", "rev-vdW-DF2 force constants of an adsorbate by finite differences in our DFT code, 3 runs (130 atoms): 947 to 1,618 s each on 16 vCPUs (AMD EPYC, Intel Xeon)."]}